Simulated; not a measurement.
{"formula": "RbC2O2", "space_group": "C2/m", "property": "electric field gradients and quadrupole couplings", "method": {"name": "r²SCAN", "program": "dft", "known_error": "In our tests on 74 crystals, 83 quadrupole couplings of various elements lay typically 10% from the measured ones, and within 25% four times in five, though small ones can be far off."}, "notes": ["The gradients are for atoms at rest. Vzz is the tensor's principal value of largest size. A coupling is the size of eQVzz/h, for the isotope's tabulated quadrupole moment Q (Stone, IAEA, INDC(NDS)-0833, 2021).", "The remaining notes are on the crystal's structure and ground state.", "The gap in r²SCAN is typically 20 to 30% too narrow, by our tests."], "structure": {"cell": {"a": 10.587, "b": 6.816, "c": 4.544, "beta": 92.59}, "sites": [["Rb", "4i", 0.1541, 0, 0.2942], ["C", "8j", 0.0508, 0.3918, 0.894], ["O", "8j", 0.1114, 0.26, 0.7706]], "relaxed_in": "r²SCAN", "starting_structure": "a calculated one from the Materials Project"}, "values": {"sites": {"Rb": {"Vzz_1e21_V_per_m2": 2.91, "asymmetry": 0.51, "Vzz_axis": "at 87° to its shortest bond (to O)", "isotope": "87Rb", "quadrupole_coupling_size_MHz": 9.39, "highest_NQR_line_MHz": 4.9}, "C": {"Vzz_1e21_V_per_m2": 3.45, "asymmetry": 0.44}, "O": {"Vzz_1e21_V_per_m2": -12.9, "asymmetry": 0.55, "isotope": "17O", "quadrupole_coupling_size_MHz": 7.97, "highest_NQR_line_MHz": 2.27}}}, "ground_state": {"method": "r²SCAN", "program": "dft", "energy_above_hull_meV_per_atom": 247, "magnetic_order": "none"}, "run_times": {"this_property": ["r²SCAN single point with electric field gradients (10 atoms, 252 k-points): 10 s on 4 vCPUs (AMD EPYC)."]}}